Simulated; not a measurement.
{"formula": "Ag3Cu3P2S8", "space_group": "P1", "property": "point defect", "of": {"defect": "Cd on Ag's site", "site": ["Ag", "1a", 0.0079, 0.474, 0.7398]}, "method": {"name": "r²SCAN supercell at one k-point, searched from several starting structures in PBEsol, corrected for its size, and set against HSE06's band edges", "program": "VASP 6.6.1, with our DFT code for the band edges and the permittivity, and pydefect 0.10.1 for the correction", "known_error": "Twenty donors' levels were 0.15 eV from measured ones on average, but the seven deeper than 0.1 eV were 0.4 off and the worst 1.4; formation energies were 0.5 eV off for Schottky and Frenkel pairs, nearly all in halides, and a like calculation of neutral oxygen vacancies was 0.8 eV off."}, "notes": ["Only the nearest neighbours are listed, so longer bonds may be left out.", "The remaining notes are on the crystal's structure and ground state.", "r²SCAN puts Cu's and Ag's filled d levels too high, so such a compound's gap is typically 0.6 to 1.1 eV too narrow, and can close."], "caution": "Some of these results are doubtful; see the notes after them.", "structure": {"cell": {"a": 6.261, "b": 6.365, "c": 7.705, "alpha": 89.59, "beta": 89.63, "gamma": 89.48}, "sites": [["Ag", "1a", 0, 0, 0], ["Ag", "1a", 0.0079, 0.474, 0.7398], ["Ag", "1a", 0.4834, 0.2983, 0.4914], ["Cu", "1a", 0.0023, 0.4863, 0.2464], ["Cu", "1a", 0.4877, 0.8577, 0.7512], ["Cu", "1a", 0.494, 0.8416, 0.2468], ["P", "1a", 0.4944, 0.3482, 0.0019], ["P", "1a", 0.9805, 0.974, 0.4919], ["S", "1a", 0.313, 0.9351, 0.4967], ["S", "1a", 0.3624, 0.5026, 0.2161], ["S", "1a", 0.4001, 0.0326, 1.0012], ["S", "1a", 0.4005, 0.5022, 0.7772], ["S", "1a", 0.821, 0.363, 0.0141], ["S", "1a", 0.8521, 0.8471, 0.7159], ["S", "1a", 0.859, 0.8161, 0.278], ["S", "1a", 0.8894, 0.2846, 0.4752]], "relaxed_in": "r²SCAN", "starting_structure": "a calculated one from the Materials Project"}, "values": {"host_band_gap_eV": 2.33, "stable_charges": [1, -1], "further_charges_may_be_stable": true, "transition_levels": [{"charges": "+1/-1", "above_valence_band_eV": 1.91, "below_conduction_band_eV": 0.42}], "formation_energy_with_fermi_level_at_valence_band_top_eV": {"+1": -0.21, "0": 1.74, "-1": 3.61}, "formation_energy_with_fermi_level_in_mid_gap_eV": 0.96, "growth_for_these_energies": {"favours_the_defect": "most", "chemical_potentials_from_elements_at_0_K_eV": {"Cd": -1.13, "Ag": 0.0}, "in_equilibrium_with": ["the phases into which the crystal would decompose, in its place", "elemental Ag", "solid Ag₃PS₄ from the Materials Project", "solid CdS from the Materials Project", "solid Ag₂CdP₂S₆ from OQMD"]}, "capture_of_a_carrier": {"charge_before": -1, "captures": "hole", "zero_phonon_line_eV": 1.88, "relaxation_energy_eV": 0.53, "mean_phonon_energy_meV": 28, "huang_rhys_factor": 18.9, "classical_barrier_to_nonradiative_capture_eV": 0.85, "emission_peak_if_radiative_eV": 1.34, "emission_width_at_300_K_eV": 0.41}}, "ground_state": {"method": "r²SCAN", "program": "our DFT code", "energy_above_hull_meV_per_atom": 6, "magnetic_order": "none"}, "notes_on_the_results": {"notes": ["Charges from +1 to −1 were calculated, in a supercell of 64 atoms whose images lie 11.8 Å apart. There, at one mean-value k-point, away from Γ, VASP relaxed 13 defect structures with PBEsol, and then, with r²SCAN, the best at each charge that the defect held. A relaxation stops, often at its first step in the second functional, once it is predicted to gain under 4 meV more in the first or 8 meV in the second, and that gain is counted. One that runs out of steps may have up to 50 meV left. The size correction (after Kumagai and Oba) uses a static permittivity of 9.3 to 9.9 by axis. Of three sites it is on the one that is lowest at a charge of +1, by 0.02 and 0.02 eV in PBEsol. Its other charges were started only there, and on another site its levels may differ.", "Aligned by the mean electrostatic potential, HSE06's valence-band top lies 0.65 eV below r²SCAN's, and its conduction-band bottom 0.22 eV above r²SCAN's, whose gap is 1.47 eV with the supercell's settings. Unless it is said below, a deep level stays put while those edges move, so its depth changes by that edge's shift.", "The level (+1/−1) takes more than one electron at once, but there the charge 0 lies 0.04 eV higher, so near that a negative U isn't shown.", "At a charge of +1, it has 4 S at 2.51 to 2.54 Å, where Ag had 4 S at 2.48 to 2.56 Å. At a charge of −1, it has 4 S at 2.40 to 2.59 Å, where Ag had 4 S at 2.48 to 2.56 Å, and one S atom has moved 0.7 Å off its site.", "These energies put the crystal 6 meV per atom above its competing phases of other formulas, which is within the functional's error, so it is taken as level with them, which narrows the chemical potentials' range or fixes them.", "At a charge of −1 the defect can capture a hole from the valence-band top, which frees 1.88 eV. The atoms then move, by 5.7 amu^½ Å in mass-weighted distance, and give 0.53 eV to phonons, so the emission peaks at 1.34 eV. Of that relaxation, 0.04 eV is the correction for the cell's size, mostly for the ions' polarisation beyond it. The motion and its forces are only those within the cell. By the forces that set off that motion, the phonons' mean energy is 28 meV, and so the Huang–Rhys factor is 19. That makes the band 0.29 eV wide at half its height in the cold, and 0.41 eV at 300 K. The two states' parabolas cross 0.85 eV up, which is the classical barrier to capture without light. Any error in HSE06's gap passes into these energies. This capture is at the level (0/−1), 1.88 eV above the valence-band top and 0.46 eV below the conduction-band bottom. That isn't among the levels above, since the state at a charge of 0 misses being stable by 0.04 eV where it comes nearest. In that state, with one unpaired electron and 68% of the atoms' spin on two S and one P, it has 4 S at 2.45 to 2.56 Å, where Ag had 4 S at 2.48 to 2.56 Å. Stiff modes rule the phonons' mean energy, so the Huang–Rhys factor is a lower bound. In our tests in GaN, this method's emission peaks were 0.15 to 0.9 eV too low.", "These further numbers aren't settled. At a charge of 0 the search for a trapped electron found one that is bound by 0.50 eV, but only 22% of it lies on its leading atom. The distortion that traps the electron costs 0.64 eV, so that its light would peak at 1.19 eV.", "With the Fermi level less than 0.21 eV above the valence-band top its energy is below zero, so it would form until it had pushed the Fermi level back."]}, "run_times": {"this_property": ["Our DFT code, r²SCAN single point (16 atoms, 36 k-points): 21 s on 4 vCPUs (AMD EPYC).", "Our DFT code, HSE06 single point with band energies (16 atoms, 54 k-points, bands at 4 k-points): 3.0 min on 32 vCPUs (AMD EPYC).", "Our DFT code, r²SCAN single point with band energies (16 atoms, 64 k-points, bands at 4 k-points): 13 s on 16 vCPUs (AMD EPYC).", "Our DFT code, r²SCAN DFPT Γ-point phonons, permittivity and Born charges with their ground state (16 atoms, 54 k-points, further k-points of its own for the field's response): 3.4 min on 16 vCPUs (AMD EPYC).", "pydefect, finite-size charge corrections, 21 runs: 2 to 4 s each on 4 vCPUs (Intel Xeon), summing to 48 s.", "Its runs, timed or not, include those on the perfect crystal, and any on an element, but not those behind its hull of competing phases."]}}